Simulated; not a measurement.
{"formula": "Hf2Ti4C3P3", "space_group": "C2/c", "property": "plasma frequency and Fermi velocity", "method": {"name": "r²SCAN", "program": "The DFT code and BoltzTraP2 26.3.1", "known_error": "In our tests on 28 metals, its plasma frequencies missed the measured ones by 13% in the median and were mostly too high, most of all in the magnets Fe and FeSn, at 1.7 and 2.6 times the measured."}, "notes": ["BoltzTraP2 interpolated the bands from 3441 irreducible k-points. The sums over the Fermi surface are at 300 K, without spin–orbit coupling. The plasma frequency is Drude's, unscreened. All electrons are taken to have one mean free path λ, which isn't calculated. Correlations that make electrons heavier are left out."], "structure": {"cell": {"a": 9.834, "b": 5.674, "c": 12.062, "beta": 105.74}, "sites": [["Hf", "8f", 0.048, 0.0835, 0.8934], ["Ti", "8f", 0.1172, 0.4179, 0.1009], ["Ti", "8f", 0.2158, 0.4163, 0.3991], ["C", "4c", 0.25, 0.25, 0], ["C", "8f", 0.0854, 0.2562, 0.5], ["P", "4e", 0, 0.566, 0.25], ["P", "8f", 0.1755, 0.0922, 0.2504]], "relaxed_in": "r²SCAN", "starting_structure": "a calculated one from the Open Quantum Materials Database"}, "values": {"plasma_frequency_eV": 3.91, "rms_fermi_velocity_1e5_m_per_s": 3.73, "resistivity_times_mean_free_path_1e-16_ohm_m2": 12.7, "lowest_plasma_frequency_eV": 2.33, "highest_plasma_frequency_eV": 4.5, "resistivity_times_mean_free_path_along_best_axis_1e-16_ohm_m2": 9.62, "resistivity_times_mean_free_path_along_worst_axis_1e-16_ohm_m2": 34.8}, "ground_state": {"method": "r²SCAN", "program": "dft", "energy_above_hull_meV_per_atom": 50, "magnetic_order": "none"}, "notes_on_the_results": {"notes": ["The plasma frequency is 4.50 eV along a, 4.49 along b and 2.33 normal to the ab plane, with a root mean square of 3.91. On their own k-mesh, these sums have 0.57 states per eV and atom at the Fermi level.", "The resistivity times λ is 9.62 × 10⁻¹⁶ Ω m² along a, 9.64 along b and 34.8 normal to the ab plane, with a harmonic mean of 12.7."]}, "run_times": {"this_property": ["r²SCAN single point with band energies, 13 runs (24 atoms, 144 k-points): from 27 s (bands at 69 k-points) to 2.2 min (bands at 860 k-points) on 16 vCPUs, summing to 18 min.", "BoltzTraP2, band interpolation and Boltzmann transport, 4 runs (24 atoms): from 4 s (10 bands, 69 irreducible k-points) to 9 s (11 bands, 1,363 irreducible k-points) on 4 vCPUs (AMD EPYC), summing to 22 s.", "BoltzTraP2, band interpolation and Boltzmann transport (24 atoms, 11 bands, 3,441 irreducible k-points): 29 s on 32 vCPUs (AMD EPYC).", "Together these used 5.0 vCPU-hours."]}}